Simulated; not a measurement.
{"formula": "GeAsSe", "space_group": "C2/m", "property": "point defect", "of": {"defect": "F on Se's site"}, "method": {"name": "HSE06 supercell at one k-point, with the atoms held where r²SCAN+rVV10 left them after a search in PBEsol, and corrected for its size", "program": "VASP 6.6.1, with our DFT code for the band gap and the permittivities, our DFT code for the step to the valence-band top, and pydefect 0.10.1 for the correction", "known_error": "Twenty donors' levels were 0.13 eV from measured ones on average, but the eight deeper than 0.1 eV were 0.3 off and the worst 1.2. Any check of this hybrid's levels against measurement, here or in the notes, used r²SCAN's step from the supercell's highest filled level to the valence-band top. None was repeated with the hybrid's own step, which is used here. That step is calculated in our DFT code, and is taken to be the same in VASP."}, "notes": ["Charges from +1 to −1 were calculated, in a supercell of 48 atoms whose images lie 10.2 Å apart. There, at one mean-value k-point, away from Γ, VASP relaxed eight defect structures with PBEsol, and then, with r²SCAN+rVV10, the best at each charge that the defect held. A relaxation stops, often at its first step in the second functional, once it is predicted to gain under 4 meV more in the first or 8 meV in the second, and that gain is counted. One that runs out of steps may have up to 50 meV left. The size correction (after Kumagai and Oba) uses a static permittivity of 8.3 to 14.9 by axis.", "Only the nearest neighbours are listed, so longer bonds may be left out."], "caution": "The crystal's structure or ground state is in some doubt; see the notes after the results.", "structure": {"cell": {"a": 11.511, "b": 3.84, "c": 6.773, "beta": 93.78}, "sites": [["Ge", "4i", 0.0514, 0, 0.2916], ["As", "4i", 0.4003, 0, 0.9192], ["Se", "4i", 0.1454, 0, 0.6151]], "relaxed_in": "r²SCAN+rVV10", "starting_structure": "a calculated one from the Alexandria database"}, "values": {"host_band_gap_eV": 1.08, "stable_charges": [1, -1], "transition_levels": [{"charges": "+1/-1", "above_valence_band_eV": 0.37, "below_conduction_band_eV": 0.72}]}, "ground_state": {"method": "r²SCAN+rVV10", "program": "our DFT code", "energy_above_hull_meV_per_atom": 59, "magnetic_order": "none"}, "notes_on_the_results": {"notes": ["VASP then ran HSE06 on three of the defect's structures and on the perfect cell, with the atoms held. Those are the states that were stable in r²SCAN or might become so, and the hybrid hasn't tested any other charge. The valence-band top is the perfect cell's highest level, moved by HSE06's own step from its k-point to the true top, and the gap of 1.1 eV is HSE06's by our DFT code. The step from the perfect cell's highest filled level to the valence-band top is 0.11 eV, by two HSE06 runs in our DFT code on r²SCAN+rVV10's structures: the perfect supercell at its one k-point, and the crystal's own cell on a k-mesh. Having only one k-point shifts that level, usually downwards through the exact exchange, and counting the step from it cancels that error.", "As the Fermi level rises through the gap, the defect's charge goes from +1 to −1. (+1/−1) lies 0.37 eV above the valence-band top and 0.72 eV below the conduction-band bottom. It takes more than one electron at once (negative U), and there the charge 0 lies 0.13 eV higher.", "Counting from the valence-band top, the study from r²SCAN+rVV10's energies, in the same gap, has (+1/−1) at 0.26 eV.", "At a charge of +1, it has 2 Ge at 1.98 to 2.01 Å, where Se had 2 Ge at 2.38 Å, and lies 0.7 Å off the site. At a charge of −1, it has 1 Ge at 1.81 Å, where Se had 2 Ge at 2.38 Å (of which 1 Ge is now 2.80 Å away), and lies 1.0 Å off the site.", "The remaining notes are on the crystal's structure and ground state.", "The crystal lies 59 meV per atom above another structure of this formula, a measured one (COD 1524563) in space group Pnna.", "At its size, the gap in r²SCAN+rVV10 is typically 20 to 40% too narrow, by our tests, and can be under half the real one."]}, "run_times": {"this_property": ["Our DFT code, r²SCAN single point, 2 runs (6 atoms): 5 s (60 k-points) and 12 s (288 k-points) on 4 vCPUs (AMD EPYC).", "Our DFT code, r²SCAN single point with band energies (6 atoms, 162 k-points, bands at 235 k-points): 8 s on 16 vCPUs (AMD EPYC).", "Our DFT code, r²SCAN single point with band energies, 3 runs (6 atoms): from 8 s (162 k-points, bands at 15 k-points) to 12 s (162 k-points, bands at 50 k-points) on 4 vCPUs (AMD EPYC), summing to 30 s.", "Our DFT code, HSE06 single point with band energies (6 atoms, 108 k-points, bands at 6 k-points): 99 s on 16 vCPUs (AMD EPYC).", "Our DFT code, r²SCAN DFPT Γ-point phonons, permittivity and Born charges with their ground state (6 atoms, 288 k-points, further k-points of its own for the field's response): 87 s on 16 vCPUs (AMD EPYC).", "pydefect, finite-size charge corrections, 9 runs: 2 to 3 s each on 4 vCPUs (AMD EPYC), summing to 21 s.", "Our DFT code, HSE06 single point of the perfect supercell for the step to the valence-band top (48 atoms, 1 k-point): 16 s on 16 vCPUs (Intel Xeon).", "Our DFT code, HSE06 single point with band edges for the step to the valence-band top (6 atoms, 140 k-points): 25 s on 16 vCPUs (Intel Xeon).", "Its runs, timed or not, include those on the perfect crystal, and the semilocal search for the defect's structures."]}}